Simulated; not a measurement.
{"formula": "Ce2SiS5", "space_group": "P2_1/c", "property": "effective masses", "method": {"name": "r²SCAN without spin–orbit coupling or phonons, as the bare bands' conductivity masses, averaged over each edge's carriers at 300 K", "program": "The DFT code and BoltzTraP2 26.3.1"}, "notes": ["A carrier's mass is the harmonic mean over directions.", "The distance to the next band is the least at one k-point, among the states within 0.1 eV of the edge.", "A density-of-states mass is that of one band with both spins which would hold as many carriers.", "The moments are held in their order, which a real crystal may have lost at 300 K. Another order, even of nearly the same energy, can halve or double a heavy mass.", "Values are capped at 50 mₑ. A heavier mass is only rough, and the interpolation's noise can make it far too light.", "Coordinates of k are in the reciprocal axes of the conventional cell.", "The remaining notes are on the crystal's structure and ground state.", "r²SCAN leaves the 4f electron of trivalent Ce at the Fermi level, which can make an insulator a metal. A partly filled 4f shell has several states in r²SCAN, and a calculation can end in one that is up to 0.1 eV per atom above the lowest.", "Beside the open 4f shell of trivalent Ce, Eu or Yb, the gap in r²SCAN usually opens at the 4f levels, and was 4 to 8 times too narrow in our tests on five oxides.", "r²SCAN can choose the wrong magnetic order, or give one to a crystal that really has none."], "caution": "Some of these results are doubtful; see the notes after them.", "structure": {"cell": {"a": 7.574, "b": 12.602, "c": 7.874, "beta": 101.55}, "sites": [["Ce", "4e", 0.1657, 0.166, 0.1331], ["Ce", "4e", 0.2389, 0.5942, 0.0449], ["Si", "4e", 0.3295, 0.6166, 0.5966], ["S", "4e", 0.128, 0.7026, 0.6961], ["S", "4e", 0.1372, 0.1204, 0.497], ["S", "4e", 0.1745, 0.5304, 0.3871], ["S", "4e", 0.4205, 0.4979, 0.7816], ["S", "4e", 0.474, 0.2264, 0.9464]], "relaxed_in": "r²SCAN", "starting_structure": "a measured one from the Crystallography Open Database"}, "values": {"electron_mass_mₑ": "over 50", "electron_masses_by_direction_mₑ": {"at 14° from c": 40, "at 14° from the normal to the bc plane": "over 50", "along b": "over 50"}, "electron_density_of_states_mass_mₑ": 17, "effective_density_of_conduction_states_at_300_K_per_cm3": 1.7e+21, "conduction_bottom_at": "zone-boundary point k = (0.5, 0, 0)", "distance_to_the_next_conduction_band_of_its_spin_eV": 0.0, "distance_to_the_conduction_bottom_of_the_other_spin_eV": 0.02, "hole_mass_mₑ": "over 50", "hole_masses_by_direction_mₑ": {"at 3° from c": "over 50", "at 3° from the normal to the bc plane": "over 50", "along b": "over 50"}, "hole_density_of_states_mass_mₑ": 20, "effective_density_of_valence_states_at_300_K_per_cm3": 2.2e+21, "valence_top_at": "zone-boundary point k = (0, 0, 0.5)", "distance_to_the_next_valence_band_of_its_spin_eV": 0.0, "distance_to_the_valence_top_of_the_other_spin_eV": 0.03}, "ground_state": {"method": "r²SCAN", "program": "dft", "energy_above_hull_meV_per_atom": 0, "magnetic_order": "ferrimagnetic", "kind_of_order_is_decided_in_this_method": false}, "notes_on_the_results": {"notes": ["Electrons, whose edge lies at the zone-boundary point k = (0.5, 0, 0): 39.6 mₑ at 14° from c, 180 at 14° from the normal to the bc plane and 1700 along b, with a harmonic mean of 95. Their density-of-states mass, that of one band with both spins which would hold as many carriers as all their valleys do, is 16.9 mₑ. At the edge's own wavevector, the next band of its spin lies 0.04 eV higher. Among the states within 0.1 eV of the edge, that vertical distance falls to zero. The other spin's edge lies about 0.02 eV higher.", "Holes, whose edge lies at the zone-boundary point k = (0, 0, 0.5): 140 mₑ at 3° from c, 760 at 3° from the normal to the bc plane and 1600 along b, with a harmonic mean of 330. Their density-of-states mass, that of one band with both spins which would hold as many carriers as all their valleys do, is 19.7 mₑ. At the edge's own wavevector, the next band of its spin lies 0.02 eV lower. Among the states within 0.1 eV of the edge, that vertical distance falls to zero. The other spin's edge lies about 0.03 eV lower.", "HSE06 puts the valence top at Γ, so the holes' masses may differ from these.", "The gap of these bands, 0.49 eV, is well under HSE06's, 3.20, so their edges may be other states than the real ones, or have other shapes.", "The conduction band may be cerium's 4f, which r²SCAN misplaces.", "The interpolation failed our checks on a uniform k-mesh of 90 points, so these masses are from one of 224, with any finer points near the band edges.", "The remaining notes are on the crystal's structure and ground state.", "Learned potentials relaxed some other structures of this formula and put them higher, and DFT didn't calculate them, so one may still be lower.", "The magnetic order is undecided, since the lowest states are too close to rank with confidence."], "on_the_method": {"known_error": "We have no test on magnets or on bands as narrow as its electrons' and holes', whose masses depend strongly on the functional, and whose real carriers often hop as small polarons."}}, "run_times": {"this_property": ["r²SCAN single point with band energies, with its SCF unconverged, 22 runs (32 atoms, 72 k-points, spin-polarised): from 16 min (bands at 320 k-points) to 39 min (bands at 46 k-points) on 16 vCPUs (AMD EPYC), summing to 9.9 h.", "r²SCAN single point with band energies, 11 runs (32 atoms, 72 k-points, spin-polarised): from 45 min (bands at 46 k-points) to 71 min (bands at 320 k-points) on 32 vCPUs (AMD EPYC), summing to 11 h.", "BoltzTraP2, band interpolation and Boltzmann transport, 2 runs (32 atoms, 23 bands): 5 s (66 irreducible k-points) and 6 s (481 irreducible k-points) on 4 vCPUs (Intel Xeon).", "Together these used 497 vCPU-hours."]}}